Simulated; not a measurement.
{"property": "capture of carriers at a defect's level", "host": "α-Al₂O₃", "formula": "Al2O3", "space_group": "R-3c", "defect": "Ge on a site of Al next to a vacancy of Al", "symbol": "Ge_Al–v_Al", "level": "(-1/-2)", "series": ["Capture at the levels of Ge_Al–v_Al in α-Al₂O₃", "Capture at the (-1/-2) level of Ge_Al in α-Al₂O₃, alone and with a neighbouring defect", "Capture at the (-1/-2) level of v_Al in α-Al₂O₃, alone and with a neighbouring defect"], "method": "Every value is calculated by DFT, and not measured, in our plane-wave PAW DFT code. Each is under its method's name: the screened hybrid HSE06; DD-r²SCAN, which is r²SCAN with a share of 1/ε∞ = 0.322 of unscreened exact exchange; the middle-range hybrid HISS; or plain r²SCAN, whose gap is too narrow. The cell has 190 sites, on r²SCAN's lattice, with one mean-value k-point and smooth cutoffs centred on 510 eV (HSE06 and HISS) and 540 eV (DD-r²SCAN and r²SCAN). Each charge's start came from a search of many sites, shapes and spins in r²SCAN and HSE06, on an earlier build. HSE06 relaxed those starts. To find two states that a downhill path joins, one charge's structure is then given the other charge and relaxed. Each method relaxed both states at those spins, and followed each along the line through the minima, with closed shells kept unpolarised. Lower electronic states were searched for at both minima's structures, and not at the other points. The points take a looser SCF tolerance than the default, which moved a test's energy by under 0.2 meV. Where the carrier leaves its orbital on the defect, the difference of the two curves is extended as a straight line. Levels have Kumagai and Oba's correction (Phys. Rev. B 89, 195205), and count from that method's own band edges. The ions beyond the cell are added, as a second vibration that a point charge displaces, to the relaxation energies, Huang–Rhys factors, light, barriers and cross-sections. Cross-sections follow Alkauskas, Yan and Van de Walle (Phys. Rev. B 90, 075202), on each method's anharmonic curves. All take HSE06's electron–phonon coupling with the bands within 26 meV of the edge, uncorrected for the cell's charge, and a point charge's Sommerfeld factor at HSE06's harmonic mean mass. That analysis is by our own code. There is no spin–orbit coupling, dispersion term, vibrational entropy or narrowing of the gap by vibrations.", "lab_check": {"result": "This kind missed most of the marks that were set before it was compared with measurements. Only its levels passed. The figures are HSE06's, mostly for Si, Ge and GaN, and no gate oxide or silicon nitride was checked.", "levels": "Passed in HSE06 and DD-r²SCAN, and missed in the other two. 55 of 57 were found, and missed by 0.13 eV on average (10% of the gap), and by up to 0.67. DD-r²SCAN's missed by 0.13, HISS's by 0.18 and r²SCAN's by 0.28. Differences within a host missed by 0.14 eV, which is 90% of their mean size, though those over 0.2 eV had the right sign in 93% of pairs. The only three in oxides (Ga₂O₃ and ZnO) were all about 0.4 eV too shallow (34 to 71% of their depth). HSE06's gaps of GaN and AlN are 8% too narrow, and the other hybrids' 5 to 16% too wide. Oxides' gaps may be further off.", "relaxation_energies": "Missed. 20 were too large by 0.17 eV on average (53% of the measured mean), as an offset and not a factor, and the other hybrids' were larger still. In GaN about 0.07 eV of that comes from how the measured ones are defined. Changes within a host were good to 28%, and those over 0.1 eV had the right sign in 96% of pairs. Ten phonon energies were 37% too low, largely as they leave out the ions beyond the cell.", "light": "Missed. All 16 energies were too low, by 0.45 eV on average (17%; DD-r²SCAN's missed by 12% and HISS's by 11%) and by up to 1.3 in ZnO, though changes over 0.2 eV within a host all had the right sign. Ten widths in GaN were within 11% on average, but their order was unreliable.", "cross_sections": "Missed badly. 30 of 44 got a value. The 16 that release under three times their relaxation energy were off by a median factor of 10, and by up to 10⁵. The other 14 were off by a median factor of about 6,000, and by up to 10¹⁰ or more, nearly all too low, as were all 7 at attractive centres.", "barriers": "Missed. The cross-sections' own had a value for only 11, which missed by 0.02 eV on average, or as much as their size. Of the 16 classical barriers on the curves, 8 were under 0.1 eV, and the rest were 0.12 to 2.3 eV. So a high barrier or a small cross-section here doesn't show that the real capture is slow."}, "known_error": "A random sample, of 69 levels of 25 defects, was repeated in HSE06 in a cell about twice as large, at one k-point. In gaps over 2 eV the levels moved by 0.3% of the gap on average, the relaxation energies by 1.5% of their mean and the barriers by 5% of theirs. In narrower gaps those were 1.3%, 7% and 27%, the last mostly in a few cases. Cross-sections typically moved under twofold, but at worst by over 10⁵ (in Ge). By the later, fuller set of those repeats, about one in nine distances between the minima, and one in seven Huang–Rhys factors, moved by 10% or more. Searching 26 crossings in all coordinates changed their barriers by about 20% of their mean, and lowered 5 by over 0.1 eV. In a small cell, VASP's HSE06 repeated 172 sums of the two relaxation energies to 0.3% of their mean in the wider gaps, and to 0.5% in the narrower. In one more it ended in another electronic state, and was 55% higher. A barrier that rests on an extended curve is rough. Searching 61 defects again, with three times the random moves, found a lower state at 7 of their 183 stable charges (4%).", "definitions": "Q is the mass-weighted distance along the straight line from the higher charge's minimum (x = 0) to the lower's (x = 1). A charge's relaxation energy is its energy at the other's structure above its own minimum. Its phonon energy is from the cell's curvature along Q about that minimum, and its Huang–Rhys factor counts the phonons in its relaxation. A barrier on the curves is the least classical energy at which the two states meet, with the carrier at its band's edge. Tunnelling or a crossing off the line can make a real activation energy far lower, and a repulsive centre's field adds to it. Marcus's is (released − λ)²/4λ, for the mean relaxation energy λ, where the two are within twofold. A capture is inverted if it releases more than the final charge's relaxation energy. Light's energies are vertical ones, between the level and that band's edge. They're given where they lie in the gap and both charges keep the carrier on the defect, and don't show that it glows. A width is at half height, for a Gaussian. It takes one vibration along the line for all those in the cell, and so is narrower than they would give wherever soft and stiff ones both take part. A cross-section is for direct capture by many phonons alone, into one final structure, and is the coefficient over √(3kT/m), with the density-of-states mass. It leaves out capture through excited or hydrogen-like states, other vibrations, Auger capture and light, so a real one can be far larger. The carrier is taken to be in its band, though many oxides trap holes by themselves. A host's atom between the sites, with an empty site beside it, has sometimes just swung aside by about 1 Å, with its bonds whole. A small v is a vacancy.", "notes_with_values_in_HSE06_unless_they_name_another_method": ["Some of these results are doubtful; see the notes after them."], "band_gap_eV": {"HSE06": 8.11, "DD-r²SCAN": 10.15, "HISS": 9.45, "r²SCAN": 7.15}, "level_above_valence_band_eV": {"HSE06": 1.63, "DD-r²SCAN": 2.72, "HISS": 2.17, "r²SCAN": 1.0}, "distance_between_the_minima_u½Å": {"HSE06": 1.5, "DD-r²SCAN": 1.61, "HISS": 1.61, "r²SCAN": 0.97}, "longest_move_of_an_atom_Å": {"HSE06": 0.16, "DD-r²SCAN": 0.19, "HISS": 0.19, "r²SCAN": 0.11}, "part_of_each_relaxation_energy_from_ions_beyond_the_cell_eV": 0.39, "states": [{"charge": -1, "net_spin_μB": 1, "structure_in_HSE06": "One Al lies between the sites, with 6 O at 1.91 to 1.93 Å. One Ge lies on a 6-fold site of Al, with 6 O at 1.84 to 1.95 Å. A 6-fold site of Al is empty, 1.92 Å from the Al and 6.30 Å from the Ge. A 6-fold site of Al is empty, 1.93 Å from the Al and 2.45 Å from the Ge. The two empty sites are 3.85 Å apart. Those two atoms are 4.38 Å apart.", "relaxation_energy_eV": {"HSE06": 1.12, "DD-r²SCAN": 1.58, "HISS": 1.57, "r²SCAN": 0.65}, "phonon_energy_meV": {"HSE06": 60, "DD-r²SCAN": 63, "HISS": 63, "r²SCAN": 55}, "Huang_Rhys_factor": {"HSE06": 16.0, "DD-r²SCAN": 23.0, "HISS": 22.0, "r²SCAN": 8.4}}, {"charge": -2, "net_spin_μB": 0, "structure_in_HSE06": "One Al lies between the sites, with 6 O at 1.91 to 1.92 Å. One Ge lies on a 6-fold site of Al, with 6 O at 1.85 to 1.94 Å. A 6-fold site of Al is empty, 1.92 Å from the Al and 6.30 Å from the Ge. A 6-fold site of Al is empty, 1.93 Å from the Al and 2.46 Å from the Ge. The two empty sites are 3.85 Å apart. Those two atoms are 4.38 Å apart.", "relaxation_energy_eV": {"HSE06": 1.52, "DD-r²SCAN": 1.71, "HISS": 1.71, "r²SCAN": 0.9}, "phonon_energy_meV": {"HSE06": 67, "DD-r²SCAN": 68, "HISS": 68, "r²SCAN": 67}, "Huang_Rhys_factor": {"HSE06": 20.0, "DD-r²SCAN": 23.0, "HISS": 23.0, "r²SCAN": 11.0}}], "electron_capture": {"reaction": "Ge_Al–v_Al(-1) + e⁻ → Ge_Al–v_Al(-2)", "centre": "repulsive", "energy_released_eV": {"HSE06": 6.48, "DD-r²SCAN": 7.43, "HISS": 7.28, "r²SCAN": 6.15}, "barrier_on_the_curves_eV": {"HSE06": "over 2.5", "DD-r²SCAN": "over 2.5", "HISS": "over 2.5", "r²SCAN": "over 2.5"}, "Marcus's_barrier_eV": {"HSE06": "over 2.5", "DD-r²SCAN": "over 2.5", "HISS": "over 2.5", "r²SCAN": "over 2.5"}, "emitted_light_eV": {"HSE06": 4.96, "DD-r²SCAN": 5.72, "HISS": 5.56, "r²SCAN": 5.25}, "its_width_at_0_K_eV": {"HSE06": 0.81, "DD-r²SCAN": 0.84, "HISS": 0.84, "r²SCAN": 0.68}, "absorbed_light_that_frees_the_carrier_eV": {"HSE06": 7.6, "DD-r²SCAN": 9.01, "HISS": 8.84, "r²SCAN": 6.81}, "doubts_on_the_cross_section": "In HSE06 the capture releases over three times its relaxation energy, where one vibration gives far too little, and other routes usually take over.", "direct_multiphonon_cross_section_at_300_K_cm²": {"HSE06": "under 1e-24", "DD-r²SCAN": "under 1e-24", "HISS": "under 1e-24", "r²SCAN": "under 1e-24"}, "in_HSE06": {"coupling_eV_per_u½Å": 0.011, "coupling_taken_at": "Ge_Al–v_Al(-1)", "Sommerfeld_factor_at_300_K": 0.011}}, "hole_capture": {"reaction": "Ge_Al–v_Al(-2) + h⁺ → Ge_Al–v_Al(-1)", "centre": "attractive", "energy_released_eV": {"HSE06": 1.63, "DD-r²SCAN": 2.72, "HISS": 2.17, "r²SCAN": 1.0}, "barrier_rests_on_an_extended_curve_in": "HSE06, DD-r²SCAN, HISS and r²SCAN", "barrier_on_the_curves_eV": {"HSE06": 0.05, "HISS": 0.08, "r²SCAN": 0.06}, "Marcus's_barrier_eV": {"HSE06": 0.02, "DD-r²SCAN": 0.18, "HISS": 0.04, "r²SCAN": 0.02}, "emitted_light_eV": {"HSE06": 0.52, "DD-r²SCAN": 1.14, "HISS": 0.6, "r²SCAN": 0.35}, "its_width_at_0_K_eV": {"DD-r²SCAN": 0.76}, "absorbed_light_that_frees_the_carrier_eV": {"HSE06": 3.15, "DD-r²SCAN": 4.43, "HISS": 3.88, "r²SCAN": 1.9}, "doubts_on_the_cross_section": "A value over 2.0e-14 cm² passes what s-wave scattering allows at 300 K, so it only shows that the capture is very fast.", "direct_multiphonon_cross_section_at_300_K_cm²": {"HSE06": 1.4e-13, "DD-r²SCAN": 3.8e-15, "HISS": 8.3e-14, "r²SCAN": 6.6e-14}, "its_range_among_the_hybrids_in_decades": 1.6, "in_HSE06": {"coupling_eV_per_u½Å": 0.042, "coupling_taken_at": "Ge_Al–v_Al(-1)", "Sommerfeld_factor_at_300_K": 31.0, "coefficient_at_300_K_cm³_per_s": 1.1e-06, "cross_section_cm²": {"150 K": 2.6e-13, "450 K": 9.9e-14}, "its_activation_energy_near_300_K_eV": -0.02}}, "agreement_between_methods": {"the_level_lies": {"in the gap's lower half": "HSE06, DD-r²SCAN, HISS and r²SCAN"}, "the_lower_barrier_on_the_curves_is": {"the hole's": "HSE06, DD-r²SCAN, HISS and r²SCAN"}, "the_electron's_capture_is": {"inverted": "HSE06, DD-r²SCAN, HISS and r²SCAN"}, "the_hole's_capture_is": {"inverted": "HSE06, DD-r²SCAN, HISS and r²SCAN"}, "range_of_λ_among_the_hybrids_as_percent_of_its_mean": 21}, "atoms_in_HSE06": {"orbital_that_takes_the_carrier": "By Löwdin's projections at x = 0.5 and one k-point, which can make like atoms differ, it has 66% on O15 (mostly p) and 10% on O18 (mostly p), and 2% on the half of the atoms that is furthest from the defect.", "bonds_and_near_distances_that_change_most_Å_from_-1_to_-2": ["O17–Al3 1.939 → 2.092", "O15–Al2 1.988 → 1.842", "O15–Al3 1.890 → 1.760", "Al4–O15 1.872 → 1.765", "Al2–O16 1.872 → 1.976", "Al4–O19 1.877 → 1.967", "O15–O5 4.052 → 3.998", "O4–O13 3.957 → 3.998", "O14–O13 2.635 → 2.676"], "shortest_distances_between_a_vacancy's_neighbours_Å": ["O–O 2.64 → 2.68 (2.53 in the perfect crystal)", "O–O 2.66 → 2.66 (2.53 in the perfect crystal)", "O–O 2.67 → 2.66 (2.53 in the perfect crystal)", "O–O 2.67 → 2.66 (2.53 in the perfect crystal)", "O–O 2.67 → 2.68 (2.53 in the perfect crystal)", "O–O 2.70 → 2.68 (2.53 in the perfect crystal)"], "columns": "atom | place at x = 0, in Å from the defect's middle | move to x = 1, in Å | moments at x = 0 and 1, in μB | Bader charges likewise", "about_those_places": "The cell is periodic, and some of these atoms lie nearer to each other, or to the defect's middle, by their images in the next cell than by these places."}, "curves_in_HSE06": {"columns": "x | Q in u½Å | the cell's energy in eV above its own minimum, of Ge_Al–v_Al(-1) | of Ge_Al–v_Al(-2). Brackets mark a point that the curve leaves out, as one charge's electrons are changing their state there or before it, and a dash one that wasn't obtained.", "points": ["-1.60 | -2.40 | 2.609 | 7.200", "-1.19 | -1.78 | 1.406 | 5.122", "-0.78 | -1.17 | 0.605 | 3.453", "-0.39 | -0.58 | 0.147 | 2.128", "0.00 | 0.00 | 0.000 | 1.125", "0.25 | 0.37 | 0.058 | 0.642", "0.50 | 0.75 | 0.227 | 0.290", "0.75 | 1.12 | 0.478 | 0.074", "1.00 | 1.50 | (0.722) | 0.000", "1.35 | 2.02 | (1.008) | 0.148", "1.69 | 2.54 | – | 0.611", "2.04 | 3.05 | – | 1.414", "2.39 | 3.58 | – | 2.617"]}, "host_crystal": {"primitive_cell_Å": ["-4.7596 0.0000 0.0000", "2.3798 -4.1219 0.0000", "-2.3798 1.3740 4.3321"], "supercell_matrix": [[-2, -3, -1], [0, 2, -1], [3, 0, -1]], "nearest_image_Å": 12.7, "means_over_directions_in_r²SCAN": {"optical_permittivity": 3.1, "static_permittivity": 10.1, "mean_longitudinal_optical_phonon_meV": 108}, "masses_of_one_band_and_valley_in_HSE06": {"electron": {"density_of_states": 0.38, "harmonic_mean": 0.38}, "hole": {"density_of_states": 2.1, "harmonic_mean": 0.9}}}, "notes_on_the_results": {"notes_with_values_in_HSE06_unless_they_name_another_method": ["In HSE06 the carrier changes its orbital on the defect between the minima. The curves keep to one orbital, so barriers beyond that change are less sure."]}, "run_times": ["HSE06 relaxation and search for lower electronic states in our DFT code, 3 runs (189 atoms): 21 to 24 s each on one H100.", "HSE06 in our DFT code: both charges' relaxations, the points of both curves, and the searches for lower electronic states (189 atoms): 198 s on one H100.", "HSE06 relaxation of the perfect supercell, and band edges in the primitive cell, in our DFT code (190 atoms): 22 s on one H200.", "HSE06 electron–phonon couplings with the band edges in our DFT code (189 atoms): 114 s on one H100.", "DD-r²SCAN in our DFT code: both charges' relaxations, the points of both curves, and the searches for lower electronic states (189 atoms): 212 s on one H100.", "DD-r²SCAN relaxation of the perfect supercell, and band edges in the primitive cell, in our DFT code (190 atoms): 14 s on one H200.", "HISS in our DFT code: both charges' relaxations, the points of both curves, and the searches for lower electronic states (189 atoms): 297 s on one H100.", "HISS relaxation of the perfect supercell, and band edges in the primitive cell, in our DFT code (190 atoms): 28 s on one H200.", "r²SCAN in our DFT code: both charges' relaxations, the points of both curves, and the searches for lower electronic states (189 atoms): 720 s on 32 vCPUs (Intel Xeon 6975P-C).", "r²SCAN relaxation of the perfect supercell, and band edges in the primitive cell, in our DFT code (190 atoms): 12 s on 32 vCPUs (AMD EPYC)."]}